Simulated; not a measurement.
{"material": "amorphous SiO₂/largely crystalline HfO₂ with an oxide layer of 50% Ga and 50% Yb", "family": "dipole layers between amorphous silica and largely crystalline hafnia", "design": {"dopant": "Ga", "codopant": "Yb", "share": 50}, "added_cations_1e14_per_cm2": {"Ga": 3.63, "Yb": 3.63}, "method": "Learned potentials made this structure. NEP89 quenched the two films, and PET-MAD relaxed them, and then, with every mass set to 25 u, melted the middle of the stack at 5000 K, held it at 3200 K for 4.5 ps, cooled it to 1400 K in 9 ps and then to 100 K, and relaxed it. r²SCAN in VASP at 420 eV (PAW, Γ point, dipole correction) then relaxed it for up to 12 steps, towards 0.12 eV/Å. Atoms tagged 0 stayed where the potentials put them, and those tagged 2 moved as one body. A threshold shift is the vacuum step of a blank, which is the same stack with a layer of HfO₂, less this stack's. The learned potential is poor for open 4f shells, so it melted Lu in place of Yb, and only the DFT relaxation tells the two apart. There Yb is trivalent, with its 4f electrons held in the core, so their levels are left out of the gap. Our DFT code has no PAW file of Eu, Gd or Yb with 4f in the core, so VASP calculated these cells. The undoped ones are our DFT code's.", "check_against_measurements": "This method missed its check: for six elements, differences between mean shifts were 0.32 V off, where 0.25 was allowed and predicting no change gives 0.44. That supports a large change's direction, and not its size. The other quantities are unchecked. No measured shift was compared for Ga. No measured shift was compared for Yb.", "limits": "There is no silicon channel, gate metal or fixed charge, and the layer was put at the interface by hand. The potentials have no explicit long-range electrostatics. PET-MAD's energies favour large dipoles more than r²SCAN's do, so it probably exaggerates differences between layers. The slab's free faces can set its gap. The melt's height is fixed by an assumed volume for each oxide, which the added thickness mostly repeats.", "note": "This is one small glass. Its step scatters from glass to glass by 0.6 to 1.2 V, depending on the layer, so only the mean of many is a prediction. A state's shares are of its weight inside VASP's PAW spheres, and another division would give other shares.", "zero_of_the_shifts": "The blank only adds HfO₂ to HfO₂, which should shift nothing, yet its vacuum step lies 0.26 ± 0.05 V from that of the stack with no layer, for an unknown cause. So the zero of these shifts is unsure by about that much, and those from the blank were mostly more negative than the measured ones.", "threshold_shift_of_all_cells_V": {"mean": 0.029, "standard_error": 0.077, "cells": 128, "mean_from_the_stack_with_no_layer": 0.294}, "r2SCAN": {"vacuum_step_hafnia_less_silica_eV": -1.377, "slab_gap_eV": 4.304, "highest_filled_state_shares": {"O": 0.92, "Si": 0.0, "Hf": 0.03, "Ga": 0.03, "Yb": 0.02}, "lowest_empty_state_shares": {"O": 0.13, "Si": 0.0, "Hf": 0.87, "Ga": 0.0, "Yb": 0.0}, "threshold_shift_V": -0.207, "largest_force_left_eV_per_angstrom": 0.204, "dopants": {"Ga": {"effective_coordination_number": 4.44, "oxygen_bond_angstrom": 1.904, "share_of_its_oxygens_on_Si": 0.24, "share_of_its_oxygens_on_Hf": 0.59}, "Yb": {"effective_coordination_number": 5.63, "oxygen_bond_angstrom": 2.233, "share_of_its_oxygens_on_Si": 0.56, "share_of_its_oxygens_on_Hf": 0.28}}, "Si_O_Si_bridges": 43, "oxygens_on_one_Si": 10, "O_O_bonds": 0}, "structure_from_the_learned_potentials": {"cell_angstrom": [10.5, 10.5, 29.0], "elements": "O O Si O O O O Si O O O Si O O O Si O Si Si O O O O O O O Si O Si Si O O O Si O O Si O Si O Si O O O O Si O O Si O Si O O O O Si O O Si O O Si Si O O Si Si O Si Si O O O Hf O Hf O Hf Hf Hf Hf Hf O O O O O Hf O O O O O O O Hf O Hf O Hf O Hf O O Hf O Hf O Hf O O O Hf O O O O Hf O O O O O Hf O Hf Hf O O O Hf O Hf O O O O Hf O Hf O O O O O Ga Yb Yb O O Ga O Yb O O Yb O O Ga O O O O Ga", "tags": "01110110011110011111010011011001010100000110011000001100011110110000110111122212122222121112121122212221112212111122212212121121121111112222212111111111111111111111", "positions_angstrom": [[8.967, 6.445, 8.424], [1.784, 9.462, 12.655], [2.311, 2.558, 11.837], [4.595, 6.872, 9.99], [9.405, 0.626, 8.31], [8.966, 7.974, 13.183], [9.367, 5.057, 10.58], [9.169, 3.607, 6.555], [5.308, 5.463, 5.597], [0.658, 9.289, 15.022], [7.398, 1.202, 13.179], [7.804, 7.368, 12.241], [3.256, 5.56, 11.857], [7.286, 8.563, 8.188], [1.901, 3.538, 7.837], [1.72, 9.258, 11.042], [8.601, 0.592, 10.81], [2.054, 4.323, 9.231], [9.64, 10.403, 9.754], [2.953, 9.721, 10.091], [4.008, 9.13, 7.677], [3.672, 4.629, 9.308], [6.119, 5.39, 8.029], [0.86, 5.498, 9.098], [6.26, 1.87, 10.885], [4.569, 9.622, 14.032], [3.455, 10.267, 8.673], [7.744, 5.742, 12.466], [3.422, 6.992, 11.138], [6.698, 5.622, 6.477], [3.082, 10.198, 5.515], [0.567, 10.288, 10.518], [2.336, 0.606, 7.849], [7.672, 1.671, 11.646], [7.866, 4.524, 6.13], [1.099, 1.706, 12.47], [9.377, 0.523, 6.684], [7.292, 7.122, 6.122], [1.704, 3.716, 6.235], [3.676, 7.601, 5.382], [1.979, 0.696, 6.254], [1.94, 7.622, 10.799], [6.455, 8.11, 12.837], [3.804, 6.419, 7.561], [4.608, 0.813, 9.195], [3.343, 5.026, 13.385], [8.277, 3.137, 11.743], [8.884, 2.026, 6.231], [8.414, 7.812, 9.099], [9.402, 3.874, 8.141], [4.685, 5.792, 8.752], [0.396, 0.261, 6.106], [1.782, 3.381, 10.534], [2.598, 3.563, 13.167], [2.661, 4.949, 5.672], [9.754, 5.168, 9.045], [0.123, 4.007, 5.873], [9.984, 4.469, 13.167], [8.133, 1.205, 14.648], [4.833, 4.978, 14.023], [7.823, 7.59, 10.614], [7.172, 8.71, 6.554], [8.865, 4.61, 12.049], [3.669, 1.757, 11.512], [8.358, 9.813, 6.185], [4.127, 9.036, 6.06], [3.829, 6.07, 5.978], [2.122, 2.226, 5.678], [5.119, 9.007, 12.656], [4.913, 1.007, 10.776], [5.762, 9.239, 5.888], [9.602, 8.841, 9.316], [9.126, 4.312, 17.954], [7.58, 2.918, 17.661], [0.353, 4.402, 19.948], [3.94, 9.411, 22.084], [0.438, 5.53, 23.564], [2.187, 1.574, 23.187], [5.32, 5.659, 15.848], [7.435, 4.167, 22.094], [5.933, 5.658, 19.456], [2.188, 6.826, 23.192], [9.178, 5.577, 21.612], [7.44, 7.974, 23.618], [9.176, 0.326, 21.6], [0.438, 7.972, 23.614], [0.437, 9.636, 19.991], [0.437, 4.164, 22.089], [3.593, 9.558, 16.577], [7.494, 1.661, 19.334], [7.454, 9.692, 19.939], [5.691, 8.296, 21.803], [7.232, 7.813, 16.255], [2.187, 5.576, 21.608], [6.295, 4.794, 17.544], [0.477, 8.244, 18.208], [7.435, 2.722, 23.616], [7.437, 9.413, 22.084], [9.184, 3.05, 21.8], [9.156, 5.702, 19.451], [9.187, 8.296, 21.8], [0.436, 9.412, 22.085], [7.432, 0.28, 23.558], [2.577, 7.557, 18.768], [7.497, 8.319, 18.281], [0.479, 1.745, 19.658], [9.183, 1.576, 23.186], [5.686, 3.05, 21.802], [2.118, 0.598, 19.527], [5.689, 5.578, 21.61], [3.938, 9.746, 19.768], [9.747, 1.291, 14.354], [0.344, 3.203, 18.119], [3.878, 1.803, 19.721], [3.939, 0.277, 23.557], [2.189, 3.047, 21.797], [0.438, 2.72, 23.609], [9.25, 0.487, 19.367], [5.685, 0.327, 21.598], [3.938, 7.971, 23.614], [7.438, 4.378, 19.951], [2.188, 8.297, 21.8], [4.501, 7.373, 15.671], [5.689, 6.826, 23.196], [1.462, 10.064, 17.866], [3.844, 3.241, 18.195], [5.686, 1.572, 23.187], [7.51, 6.919, 19.761], [4.048, 4.678, 19.765], [0.43, 0.279, 23.557], [5.699, 0.662, 19.403], [0.35, 6.915, 19.764], [2.048, 5.859, 19.624], [7.754, 10.22, 15.22], [5.385, 7.331, 18.422], [9.394, 1.81, 17.714], [7.434, 5.53, 23.574], [9.186, 6.827, 23.196], [3.934, 2.719, 23.616], [3.938, 4.163, 22.091], [2.185, 0.324, 21.604], [2.386, 5.92, 14.385], [3.938, 5.529, 23.566], [5.538, 2.216, 17.84], [5.271, 10.092, 11.49], [4.022, 8.605, 18.25], [2.615, 8.188, 14.751], [9.088, 8.552, 15.157], [9.24, 7.098, 17.898], [1.314, 7.136, 16.53], [2.264, 0.412, 16.463], [7.624, 2.35, 15.705], [0.54, 3.062, 14.23], [3.948, 7.914, 12.358], [9.206, 9.532, 17.93], [5.748, 9.306, 15.759], [2.317, 1.962, 17.702], [2.022, 4.572, 18.147], [1.919, 5.381, 16.246], [5.948, 9.848, 17.858], [0.764, 3.921, 16.136], [1.948, 1.237, 14.931], [3.78, 4.644, 16.526], [0.892, 0.215, 13.759]]}, "structure_after_r2SCAN": {"cell_angstrom": [10.5, 10.5, 29.0], "elements": "O O Si O O O O Si O O O Si O O O Si O Si Si O O O O O O O Si O Si Si O O O Si O O Si O Si O Si O O O O Si O O Si O Si O O O O Si O O Si O O Si Si O O Si Si O Si Si O O O Hf O Hf O Hf Hf Hf Hf Hf O O O O O Hf O O O O O O O Hf O Hf O Hf O Hf O O Hf O Hf O Hf O O O Hf O O O O Hf O O O O O Hf O Hf Hf O O O Hf O Hf O O O O Hf O Hf O O O O O Ga Yb Yb O O Ga O Yb O O Yb O O Ga O O O O Ga", "tags": "01110110011110011111010011011001010100000110011000001100011110110000110111122212122222121112121122212221112212111122212212121121121111112222212111111111111111111111", "positions_angstrom": [[8.967, 6.445, 8.424], [1.832, 9.392, 12.6], [2.417, 2.517, 11.774], [4.646, 6.903, 9.946], [9.405, 0.626, 8.31], [9.07, 7.966, 13.088], [9.34, 5.023, 10.568], [9.169, 3.607, 6.555], [5.308, 5.463, 5.597], [0.791, 9.243, 14.97], [7.43, 1.095, 13.13], [7.86, 7.357, 12.224], [3.358, 5.532, 11.746], [7.286, 8.563, 8.188], [1.901, 3.538, 7.837], [1.745, 9.209, 10.993], [8.674, 0.604, 10.804], [2.06, 4.325, 9.223], [9.673, 10.396, 9.736], [2.99, 9.688, 10.083], [4.008, 9.13, 7.677], [3.676, 4.636, 9.291], [6.119, 5.39, 8.029], [0.86, 5.498, 9.098], [6.343, 1.879, 10.838], [4.644, 9.669, 13.895], [3.455, 10.267, 8.673], [7.785, 5.737, 12.501], [3.465, 6.984, 11.077], [6.698, 5.622, 6.477], [3.082, 10.198, 5.515], [0.605, 10.243, 10.474], [2.336, 0.606, 7.849], [7.731, 1.656, 11.637], [7.866, 4.524, 6.13], [1.193, 1.668, 12.365], [9.377, 0.523, 6.684], [7.292, 7.122, 6.122], [1.704, 3.716, 6.235], [3.676, 7.601, 5.382], [1.979, 0.696, 6.254], [1.973, 7.576, 10.742], [6.522, 8.114, 12.846], [3.804, 6.419, 7.561], [4.608, 0.813, 9.195], [3.515, 4.979, 13.254], [8.338, 3.112, 11.844], [8.884, 2.026, 6.231], [8.414, 7.812, 9.099], [9.402, 3.874, 8.141], [4.685, 5.792, 8.752], [0.396, 0.261, 6.106], [1.844, 3.344, 10.497], [2.716, 3.537, 13.081], [2.661, 4.949, 5.672], [9.754, 5.168, 9.045], [0.123, 4.007, 5.873], [10.079, 4.52, 13.134], [8.266, 1.096, 14.544], [5.02, 4.941, 13.848], [7.822, 7.568, 10.604], [7.172, 8.71, 6.554], [8.906, 4.608, 12.065], [3.784, 1.72, 11.51], [8.358, 9.813, 6.185], [4.127, 9.036, 6.06], [3.829, 6.07, 5.978], [2.122, 2.226, 5.678], [5.191, 9.004, 12.551], [5.01, 0.994, 10.738], [5.762, 9.239, 5.888], [9.605, 8.834, 9.305], [9.422, 4.284, 17.684], [7.852, 2.909, 17.491], [0.636, 4.377, 19.664], [4.234, 9.38, 21.775], [0.732, 5.499, 23.255], [2.481, 1.544, 22.878], [5.639, 5.701, 15.615], [7.729, 4.136, 21.785], [6.213, 5.605, 19.169], [2.482, 6.796, 22.883], [9.472, 5.546, 21.303], [7.734, 7.944, 23.31], [9.469, 0.296, 21.292], [0.731, 7.942, 23.305], [0.701, 9.592, 19.713], [0.731, 4.133, 21.78], [3.832, 9.533, 16.366], [7.782, 1.592, 19.087], [7.734, 9.633, 19.653], [5.984, 8.266, 21.494], [7.358, 7.634, 16.034], [2.48, 5.545, 21.299], [6.587, 4.771, 17.293], [0.753, 8.24, 17.934], [7.729, 2.691, 23.307], [7.731, 9.382, 21.775], [9.478, 3.02, 21.491], [9.446, 5.685, 19.138], [9.48, 8.266, 21.491], [0.73, 9.381, 21.776], [7.726, 0.249, 23.249], [2.851, 7.549, 18.537], [7.744, 8.28, 18.034], [0.769, 1.705, 19.401], [9.477, 1.545, 22.877], [5.98, 3.019, 21.493], [2.41, 0.588, 19.261], [5.983, 5.548, 21.301], [4.221, 9.728, 19.524], [9.857, 1.233, 14.171], [0.622, 3.167, 17.884], [4.159, 1.778, 19.456], [4.233, 0.246, 23.248], [2.483, 3.016, 21.488], [0.732, 2.689, 23.3], [9.544, 0.444, 19.081], [5.978, 0.296, 21.289], [4.232, 7.941, 23.305], [7.729, 4.32, 19.649], [2.482, 8.266, 21.491], [4.682, 7.335, 15.422], [5.983, 6.795, 22.888], [1.711, 10.055, 17.637], [4.136, 3.22, 17.943], [5.979, 1.542, 22.878], [7.8, 6.855, 19.449], [4.338, 4.639, 19.501], [0.723, 0.248, 23.248], [5.972, 0.636, 19.124], [0.62, 6.87, 19.432], [2.327, 5.84, 19.331], [7.96, 10.105, 15.13], [5.635, 7.28, 18.213], [9.671, 1.789, 17.482], [7.728, 5.499, 23.265], [9.48, 6.796, 22.887], [4.228, 2.688, 23.307], [4.232, 4.133, 21.782], [2.478, 0.294, 21.295], [2.576, 5.907, 14.226], [4.231, 5.498, 23.257], [5.833, 2.198, 17.63], [5.4, 10.041, 11.356], [4.296, 8.582, 18.01], [2.755, 8.16, 14.584], [9.287, 8.395, 15.108], [9.503, 7.092, 17.564], [1.592, 7.094, 16.344], [2.53, 0.408, 16.244], [7.823, 2.293, 15.561], [0.64, 3.032, 14.087], [4.011, 7.905, 12.293], [9.449, 9.493, 17.651], [5.932, 9.206, 15.513], [2.616, 1.945, 17.461], [2.314, 4.509, 17.908], [2.226, 5.339, 16.05], [6.188, 9.787, 17.604], [1.03, 3.893, 15.94], [2.067, 1.231, 14.755], [4.106, 4.691, 16.347], [0.96, 0.172, 13.673]]}, "run_times": ["melt and quench of 2 cells with the learned potential PET-MAD, 64 runs (164 atoms): 2,583 to 5,877 s each on 4 vCPUs (AMD EPYC, Intel Xeon).", "r²SCAN relaxation in VASP, 128 runs (164 atoms): 961 to 6,635 s each on 16 vCPUs (AMD EPYC, Intel Xeon).", "HSE06 single point in VASP, 4 runs (164 atoms): 1,147 to 1,885 s each on 16 vCPUs (AMD EPYC, Intel Xeon)."]}